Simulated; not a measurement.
{"film": "amorphous InGaZnO₄", "defect": "one N in place of an O", "series": "N atoms in place of O in amorphous InGaZnO₄, from site to site", "method": "Plane-wave PAW DFT in our DFT code, at the one k-point (¼, ¼, ¼) and at the film's own fixed lattice. r²SCAN found the structures, with the middle of a smooth cutoff at 330 eV in the searches and then at 540 eV. HSE06, DD-PBE0 and HISS are single points at those structures, at 510 eV. DD-PBE0 has 1/ε∞ = 0.276 of exact exchange, by the film's calculated ε∞, and HISS is a double range-separated hybrid. An even number of electrons was relaxed without spin, and then tested for a lower magnetic state in r²SCAN, but not in the hybrids. \"HSE06, relaxed\" is no single point, but has each structure converged again in HSE06. At each charge DFT relaxed starting structures about the site. Where a first round of those gave a form of the wanted sort, with an even number of electrons, a learned potential proposed more. The lowest form of that sort was taken, which needn't be the lowest in the cell. Where hops were searched, it then settled, step by step, into any lower minimum that it reaches with its charge kept, either over less than 0.2 eV or, if that minimum is no hop away, by a way no higher than its lowest hop. The film wasn't annealed about it. At −1 it's the ion N³⁻ at the chosen O's site, or within 2.5 Å of it. At 0 that N has one hole, and at +1 it's bonded to a neighbouring O, wherever the two then lie. A lone N with two holes, or one that is bonded to several O, wasn't searched. A single hole counts as trapped if two atoms have at least 0.45 of its spin in r²SCAN, by Hirshfeld's moments. r²SCAN tends to spread a hole, and to distort the film too little about it. It may find none where a hybrid would, and the hybrids' single points may bind one too weakly. That, or a missed form, would make the correlation energy U too low. A formation energy has the Fermi level at the same method's conduction edge, counts N from ½N₂ and O from ½O₂ at rest, and has Kumagai and Oba's correction for a charge's images. A level (q/q′) is the Fermi level at which those charges' lowest forms tie. Unless they say otherwise, levels are counted from the same method's conduction edge in the perfect cell, with its atoms at rest, so a positive one is in the band. The valence edge is that cell's highest filled level, and a level under it means that the holes would rather be in the band. Two charges' forms may lie at different places, and what is calculated from both then includes the energy of that move. The edges are from a 2×2×2 mesh through Γ. Electrons that spread over more than a quarter of the atoms are the band's, and give no value. Atoms' charges and spins, lengths and harmonic wavenumbers are r²SCAN's, the last with all but the defect's own atoms held. A free energy adds the ideal gases, those atoms' modes and an O₂'s spin states, less the chosen O's three modes for each O of the film that those atoms include or replace, and no other change in the film's vibrations or edges. To see whether the glass itself had relaxed, each of r²SCAN's forms was undone and relaxed, which can miss a gain. A form one hop away wasn't, and may include one. It's the end of a hop that was recorded, and others may end lower. In, Ga and Zn count as bonded to O, F or N within 2.65, 2.35 and 2.5 Å, and to Cl within 0.35 more. Two anions are bonded within 2.1 Å, or 2.3 with Cl. A metal's count of O leaves out an added O₂. Its bond to O is broken or made if it passes that length by 0.15 Å on both sides. Coordinates are in Å from the middle of the defect's anions, or from the O that has most of a lone hole, as are a form's distances to the chosen site and to other forms. The film's change leaves out any atom that is added or taken out, with its bonds.", "film's_making": "The film is modelled by 8 cubic, periodic and stoichiometric cells of 168 atoms, with no surface and no hydrogen of their own. A learned potential cooled each from a melt, at 10 K/ps from 1,900 to 700 K, at no pressure. r²SCAN relaxed the cells to zero pressure, though a cube keeps a shear stress of about 1 GPa, and aged them: it put a vacancy (neutral, and +2) or a proton at each O, or a hydride beside each metal atom, relaxed, undid that and relaxed again, and kept any form that was over 0.04 eV lower with no O–O or metal–metal bond. A wider search can still find lower ones. A sputtered or ALD film isn't made so, and its structure may differ.", "known_errors": "At 30 sites of ten such defects in three compositions, r²SCAN's search was repeated with up to twice the starts and other random shakes. Of their 55 forms, 51 kept their energy within 0.05 eV. The other four differed by 0.3 to 0.5 eV (20 to 35% of r²SCAN's mean gap), two each way, so a search can miss a lower form. In cells four times as large, relaxed again in r²SCAN at the lower cutoff and with no new search, 55 formation energies moved by 0.13 eV, and 39 levels by 0.12 (root mean squares; both about 9% of that gap). Those of charged added O, of two holes and of two trapped electrons moved by up to 0.5. At the same structures, 16 r²SCAN levels differed in VASP by 0.04 eV, and 47 formation energies by 0.08 (root mean squares; 3 and 6% of that gap). From each method's conduction edge, 27 two-electron levels of added O, and of N, F or Cl in an O's place, lay on average 0.60 eV higher in r²SCAN than in the RPA with G₀W₀'s edge, and 0.42 higher in HSE06 (20 and 14% of G₀W₀'s gap). DD-PBE0's and HISS's differed from the RPA's by 2 and 4% of it (root mean squares).", "lab_check": "No energy or level of this defect in an amorphous film was compared with a measurement, so those and their trends with composition are unchecked. In crystals, the enthalpies of making Zn₃N₂, GaN and InN from their metals' oxides and N₂, with O₂ given off, were compared with measured ones, at 298 K and with r²SCAN's harmonic modes. HSE06's were 8% too low (0.39 eV for each N; a root mean square), which misses our bar of 0.2 eV, DD-PBE0's 8%, r²SCAN's 6% and HISS's 3%. HSE06's changes between metals were off by 22% of the measured changes, within our bar of 50%. In crystalline ZnO, the (0/−1) level's depth under the conduction edge was compared with a measured optical threshold. HSE06's was 45% too shallow (0.95 eV), which misses our bar of 0.3 eV, r²SCAN's 72%, DD-PBE0's 30% and HISS's 27%, though a threshold can overstate a level's depth. There HSE06 puts most of the neutral form's hole on N, as is observed. The level's change between oxides is unchecked. HSE06's gap of amorphous InGaZnO₄ is 21% under measured ones, and DD-PBE0's and HISS's are 8 to 9% over.", "cell": {"atoms": "In24 Ga24 Zn24 O96", "side_Å": 12.93, "film's_density_g/cm³": 5.84}, "site": "cell 2, site 148 (In2GaZn), an O that was chosen at random, apart from its cell's others", "that_O_in_the_perfect_film": {"its_metals_(and_how_many_O_each_has)": "Ga at 1.90 Å (5 O), Zn at 2.13 Å (6 O), In at 2.18 Å (6 O), In at 2.25 Å (6 O)", "Bader_charge_e": -1.31, "electron's_potential_energy_over_the_mean_at_O_eV": -0.01, "atoms_within_3.5_Å_of_it_xyz": "O 0.00 0.00 0.00; Ga 1.48 0.93 -0.74; Zn -1.92 0.70 -0.59; In -0.86 -1.11 1.67; In 0.26 -1.68 -1.48; O 0.95 0.19 -2.48; O 0.10 -2.72 0.38; O -1.62 -0.89 -2.09; O 2.23 1.35 1.00; O -2.76 -0.30 0.92; O -1.82 2.55 0.28; O 1.09 2.76 -1.07; O 0.52 -0.68 3.21; Zn -0.83 0.54 -3.23; O -1.48 2.15 -2.28"}, "cell's_gap_eV": {"r²SCAN": 1.43, "HSE06": 2.58, "DD-PBE0": 3.53, "HISS": 3.49, "HSE06, relaxed": 2.64}, "calculated_static_permittivity_in_the_correction": 13.1, "charges": [{"charge": "+1", "starting_structures": "33, of which 1 shared their charge with a band, or had no bond to hold it", "it_is": "N bonded to an O", "bonds": ["O–N at 1.509 Å"], "its_anions": [{"atom": "O", "its_metals_(and_how_many_O_each_has)": "Zn at 1.99 Å (4 O), In at 2.04 Å (5 O)", "Bader_charge_e": -0.86}, {"atom": "N", "its_metals_(and_how_many_O_each_has)": "Ga at 1.91 Å (4 O), Zn at 2.12 Å (5 O), In at 2.23 Å (5 O)", "Bader_charge_e": -0.91}], "from_the_chosen_site_Å": 0.89, "film's_change": {"furthest_move": "O by 1.79 Å", "move_over_0.5_Å": "6 O, 2 Zn, 1 Ga and 2 In", "bonds_broken": "2 In–O, 1 Ga–O and 3 Zn–O", "bonds_made": "1 In–O, 1 Ga–O and 2 Zn–O"}, "atoms_within_3.5_Å_xyz": "O 0.14 -0.09 0.74; N -0.14 0.09 -0.74; In -1.42 -1.36 1.11; Ga 1.25 1.03 -1.64; Zn 1.15 1.21 1.86; Zn -2.11 0.57 -1.37; O 2.09 1.69 -0.02; In -0.07 -1.67 -2.11; O -0.38 -2.82 -0.27; O -3.07 -0.33 0.14; O 0.55 0.18 -3.31; O 0.63 2.80 -1.96", "its_own_atoms'_wavenumbers_cm⁻¹": [817, 668, 578, 436, 356, 166], "highest_filled_Kohn–Sham_level,_where_it's_over_the_valence_edge_and_lies_at_the_defect,_from_the_conduction_edge_eV": {"r²SCAN": -0.9, "HSE06": -1.89, "DD-PBE0": -2.83, "HISS": -2.75, "HSE06, relaxed": -1.85}, "formation_energy_eV": {"r²SCAN": 5.54, "HSE06": 5.77, "DD-PBE0": 6.24, "HISS": 6.55, "HSE06, relaxed": 5.77}, "of_which_the_images'_correction_in_r²SCAN_eV": 0.06, "to_add_for_a_free_energy_eV": {"against": "1 bar of N₂ and 0.2 bar of O₂"}}, {"charge": "0", "starting_structures": "7, of which 1 shared their charge with a band, or had no bond to hold it", "its_anions": [{"atom": "N", "its_metals_(and_how_many_O_each_has)": "Ga at 1.96 Å (4 O), Zn at 2.07 Å (5 O), In at 2.20 Å (5 O), In at 2.37 Å (5 O)", "Bader_charge_e": -1.21, "spin": 0.69}], "atoms_with_at_least_0.1_of_the_hole's_spin": [{"atom": "N", "its_metals_(and_how_many_O_each_has)": "Ga at 1.96 Å (4 O), Zn at 2.07 Å (5 O), In at 2.20 Å (5 O), In at 2.37 Å (5 O)", "Bader_charge_e": -1.21, "spin": 0.69, "is_the_defect's_own_atom": true}, {"atom": "O", "its_metals_(and_how_many_O_each_has)": "Zn at 1.88 Å (4 O), Zn at 2.00 Å (4 O), In at 2.14 Å (5 O), Zn at 2.26 Å (5 O)", "Bader_charge_e": -1.25, "spin": 0.1, "from_the_first_Å": 2.71, "is_the_defect's_own_atom": false}], "from_the_chosen_site_Å": 0.11, "film's_change": {"furthest_move": "O by 0.23 Å"}, "atoms_within_3.5_Å_xyz": "N 0.00 0.00 0.00; Ga 1.55 0.86 -0.84; Zn -1.88 0.68 -0.55; In -0.85 -1.21 1.63; In 0.39 -1.79 -1.51; O -1.50 -0.97 -2.04; O 2.27 1.25 0.94; O 1.03 0.08 -2.55; O 0.18 -2.84 0.34; O -2.81 -0.37 0.89; O 1.16 2.69 -1.13; O -1.91 2.60 0.15; O 0.57 -0.77 3.17; Zn -0.77 0.46 -3.24; O -1.39 2.08 -2.34; Zn 1.63 0.94 2.94", "formation_energy_eV": {"r²SCAN": 4.71, "HSE06": 4.82, "DD-PBE0": 4.84, "HISS": 4.97, "HSE06, relaxed": 4.81}}, {"charge": "−1", "starting_structures": "25", "it_is": "a nitride ion", "its_anions": [{"atom": "N", "its_metals_(and_how_many_O_each_has)": "Ga at 1.90 Å (4 O), Zn at 1.99 Å (4 O), In at 2.12 Å (5 O), In at 2.22 Å (5 O)", "Bader_charge_e": -1.56}], "from_the_chosen_site_Å": 0.12, "film's_change": {"furthest_move": "O by 1.20 Å", "move_over_0.5_Å": "1 O", "bonds_broken": "1 Zn–O", "bonds_made": "1 Ga–O"}, "atoms_within_3.5_Å_xyz": "N 0.00 0.00 0.00; Ga 1.50 0.92 -0.70; Zn -1.80 0.44 -0.71; In -0.73 -1.09 1.67; In 0.35 -1.66 -1.43; O 1.08 0.22 -2.52; O 0.24 -2.81 0.41; O -1.53 -0.94 -2.26; O 2.35 1.38 1.02; O -2.74 -0.31 0.96; O 1.17 2.77 -1.06; O -1.39 2.09 -2.17; Zn -0.70 0.61 -3.24; O 0.67 -0.67 3.26", "its_own_atoms'_wavenumbers_cm⁻¹": [718, 519, 415], "highest_filled_Kohn–Sham_level,_where_it's_over_the_valence_edge_and_lies_at_the_defect,_from_the_conduction_edge_eV": {"r²SCAN": -0.82, "HSE06": -1.79, "DD-PBE0": -2.71, "HISS": -2.58, "HSE06, relaxed": -1.84}, "formation_energy_eV": {"r²SCAN": 4.05, "HSE06": 3.81, "DD-PBE0": 3.44, "HISS": 3.65, "HSE06, relaxed": 3.77}, "of_which_the_images'_correction_in_r²SCAN_eV": 0.11, "to_add_for_a_free_energy_eV": {"against": "1 bar of N₂ and 0.2 bar of O₂"}}], "between_the_charges'_forms_in_r²SCAN_Å": {"+1 and 0": 0.9, "+1 and −1": 1.0, "0 and −1": 0.1}, "levels_from_the_conduction_edge_eV": {"(+1/−1)": {"r²SCAN": -0.74, "HSE06": -0.98, "DD-PBE0": -1.4, "HISS": -1.45, "HSE06, relaxed": -1.0}, "(+1/0)": {"r²SCAN": -0.83, "HSE06": -0.96, "DD-PBE0": -1.4, "HISS": -1.57, "HSE06, relaxed": -0.96}, "(0/−1)": {"r²SCAN": -0.66, "HSE06": -1.01, "DD-PBE0": -1.4, "HISS": -1.33, "HSE06, relaxed": -1.04}}, "those_levels_over_the_valence_edge_eV": {"(+1/−1)": {"r²SCAN": 0.69, "HSE06": 1.59, "DD-PBE0": 2.13, "HISS": 2.04, "HSE06, relaxed": 1.64}, "(+1/0)": {"r²SCAN": 0.61, "HSE06": 1.62, "DD-PBE0": 2.13, "HISS": 1.92, "HSE06, relaxed": 1.67}, "(0/−1)": {"r²SCAN": 0.77, "HSE06": 1.57, "DD-PBE0": 2.13, "HISS": 2.17, "HSE06, relaxed": 1.6}}, "correlation_energy_U,_the_second_electron's_level_less_the_first's_eV": {"r²SCAN": 0.16, "HSE06": -0.05, "DD-PBE0": 0.0, "HISS": 0.25, "HSE06, relaxed": -0.07}, "stablest_of_these_charges_at_the_conduction_edge,_before_any_hop": {"r²SCAN": "−1", "HSE06": "−1", "DD-PBE0": "−1", "HISS": "−1", "HSE06, relaxed": "−1"}, "those_methods_agree_on_it": true, "formation_energy_of_this_site's_bare_vacancy,_before_any_settling_elsewhere,_by_charge_eV": {"+2": {"r²SCAN": 3.65, "HSE06": 3.86, "DD-PBE0": 4.7, "HISS": 4.91, "HSE06, relaxed": 3.92}, "0": {"r²SCAN": 3.95, "HSE06": 3.76, "DD-PBE0": 3.83, "HISS": 4.26, "HSE06, relaxed": 3.75}}, "energy_of_filling_it_from_½N₂,_with_electrons_at_the_conduction_edge_eV": {"from charge 0 to −1": {"r²SCAN": 0.1, "HSE06": 0.05, "DD-PBE0": -0.39, "HISS": -0.61, "HSE06, relaxed": 0.02}, "from charge +2 to −1": {"r²SCAN": 0.4, "HSE06": -0.05, "DD-PBE0": -1.27, "HISS": -1.26, "HSE06, relaxed": -0.15}}, "note_on_the_runs": "A run of rough relaxations has up to four, with the time of all and the steps of the longest.", "run_times": ["rough r²SCAN relaxations of a search, in our DFT code, 39 runs (168 atoms): 65 to 2,555 s each on 4 vCPUs (AMD EPYC, Intel Xeon).", "relaxations with a learned potential, and not DFT, 2 runs (168 atoms): 7 s each on one shared H100.", "r²SCAN relaxation and single point, in our DFT code, 5 runs (168 atoms): 148 to 451 s each on 8 vCPUs (AMD EPYC, Intel Xeon).", "single points in HSE06, DD-PBE0, HISS, with the search for lower states, in our DFT code, 4 runs (168 atoms): 42 to 107 s each on one H100.", "HSE06 relaxation and single point, in our DFT code, 3 runs (168 atoms): 24 to 72 s each on one H100.", "r²SCAN force constants by finite differences, in our DFT code, 3 runs (168 atoms): 171 to 1,474 s each on 8 vCPUs (AMD EPYC, Intel Xeon).", "the molecule N₂ in each method, with its modes, in our DFT code (2 atoms): 578 s on 8 vCPUs (Intel Xeon).", "the molecule O₂ in each method, in our DFT code (2 atoms): 231 s on 8 vCPUs (AMD EPYC).", "HSE06 relaxation and single point, in our DFT code (168 atoms): 28 s on one H200.", "single points in r²SCAN, HSE06, DD-PBE0, HISS, with the search for lower states, in our DFT code (168 atoms): 114 s on one H200.", "single points in HSE06, with the search for lower states, in our DFT code (168 atoms): 34 s on one H200."]}